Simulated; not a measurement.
{"formula": "PdTiO4", "space_group": "Cmmm", "property": "relaxed structure and formation energy", "method": {"name": "r²SCAN", "program": "dft", "known_error": "On oxides and halides in our tests, it missed measured formation enthalpies by 0.07 eV per atom and volumes by 1% on average. Its competing phases and elements may have used one too. Put on one zero, their energies agreed within 0.13 meV per atom in nine of ten, but about one magnetic run in fifty ended in another state."}, "notes": ["A learned potential took the relaxation's first steps, and DFT finished it. No distortion of lower symmetry was looked for, except any that an order of spins or orbitals brings, so the crystal may be unstable against one.", "The hull is built from a list of measured and predicted phases of these elements, in the same method. Most of those were relaxed by a learned potential and then loosely by DFT, which in a few left the potential's cell as it was.", "In our tests the cohesive energies of 22 transition metals missed by 0.4 eV per atom on average, and a compound carries its elements' errors in proportion.", "A label such as O1 counts that element's sites, in the structure's order.", "The formation energy is relative to fcc Pd (ferromagnetic in r²SCAN, unlike the real metal; the moments lower that metal by about 10 meV per Pd atom), ω-Ti (lower in r²SCAN than its usual form) and O₂ molecules.", "Our list of phases has no other structure of this formula, so none was compared."], "caution": "Some of these results are doubtful; see the notes after them.", "structure": {"cell": {"a": 6.418, "b": 6.478, "c": 3.035}, "sites": [["Pd", "2a", 0, 0, 0], ["Ti", "2c", 0.5, 0, 0.5], ["O", "4g", 0.3089, 0, 0], ["O", "4j", 0, 0.1965, 0.5]], "relaxed_in": "r²SCAN", "before_relaxation": {"source": "a calculated one from the Open Quantum Materials Database", "space_group": "Cmmm", "cell": {"a": 6.415, "b": 6.488, "c": 3.065}, "sites": [["Pd", "2a", 0, 0, 0], ["Ti", "2c", 0.5, 0, 0.5], ["O", "4g", 0.3095, 0, 0], ["O", "4j", 0, 0.1969, 0.5]]}}, "values": {"formation_energy_eV_per_atom": -1.861, "energy_above_hull_meV_per_atom": 26, "cohesive_energy_eV_per_atom": 5.22, "band_gap_eV": 0.0, "states_at_fermi_level_per_eV_per_atom": 0.019, "unenhanced_sommerfeld_coefficient_mJ_per_K2_per_mol_of_atoms": 0.04, "density_g_per_cm3": 5.74, "volume_Å3_per_atom": 10.52, "magnetic_order": "none", "dimensions_of_bonding": 3, "is_polar": false, "nearest_neighbours_Å": {"Ti–O": 1.95, "Pd–O": 1.98}, "neighbours": {"Pd": "6 O at 1.98 Å [PdO₆ octahedron, angles 80 to 100°]", "Ti": "6 O (4 at 1.95 and 2 at 1.97 Å) [TiO₆ octahedron, angles 78 to 102°]", "O1": "2 Ti at 1.95 Å and 1 Pd at 1.98 Å", "O2": "1 Ti at 1.97 Å and 2 Pd at 1.98 Å"}, "shortest_distances_of_other_pairs_Å": {"Pd–Pd": 3.04, "Ti–Ti": 3.04, "Pd–Ti": 3.55}, "lowest_mixture_of_other_formulas": [{"formula": "PdO2", "space_group": "Pnnm", "share_of_atoms": 0.5, "formation_energy_eV_per_atom": -0.449, "structure_is_by_analogy": true}, {"formula": "TiO2", "space_group": "I4_1/amd", "share_of_atoms": 0.5, "formation_energy_eV_per_atom": -3.326, "structure_is_from": "the Materials Project"}], "energy_above_that_mixture_meV_per_atom": 26}, "notes_on_the_results": {"notes": ["The states at the Fermi level are averaged over about 0.1 eV. The mesh of k-points doesn't resolve so few, so they and the Sommerfeld coefficient are only rough.", "Through its 6 O, Pd shares edges with 2 Pd, and corners with 8 Ti. Through its 6 O, Ti shares edges with 2 Ti, and corners with 8 Pd.", "The TiO₂ in the mixture lies 14 meV per atom below its usual form, which is in space group P4_2/mnm (COD 9001681).", "No lower state came from starting with parallel or opposed spins.", "Any gap is under 0.05 eV, as the valence and conduction bands touch or nearly do. They are at most 0.01 eV apart.", "Its bands, in r²SCAN, touch or overlap only slightly, and that functional can close a real gap."]}, "run_times": {"relaxation_and_ground_state": ["The learned potential PET-MAD, first guess at the structure, which DFT may not use (6 atoms): 12 s on 4 vCPUs (Intel Xeon).", "r²SCAN single point, 12 runs: from 5 s (6 atoms, 300 k-points, light settings) to 16 s (12 atoms, 150 k-points, spin-polarised, light settings) on 4 vCPUs (AMD EPYC), summing to 1.9 min.", "r²SCAN relaxation (6 atoms, 576 k-points, 5 steps): 12 s on 4 vCPUs (AMD EPYC).", "r²SCAN single point with band energies, 2 runs (6 atoms, 700 k-points): 6 s (bands at 8 k-points) and 13 s (bands at 504 k-points) on 4 vCPUs (AMD EPYC).", "r²SCAN single point with band energies (6 atoms, 700 k-points, bands at 1,680 k-points): 11 s on 16 vCPUs (AMD EPYC).", "Together these used 13 vCPU-minutes."]}}